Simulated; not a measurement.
{"formula": "Sn2P2S6", "space_group": "P2_1/c", "property": "band gap", "method": {"name": "HSE06, without phonons or spin–orbit coupling, but for the values that name the coupling", "program": "dft", "known_error": "In our tests on 150 semiconductors to which it gave 1 to 4 eV, HSE06 missed the measured gap by 0.3 eV on average, and was up to about 1 eV too narrow in ionic ones."}, "notes": ["HSE06's band edges were sought on its k-mesh, at points where the ground state's bands lie at or near their edges, and where its own levels pointed to a narrower gap. So a place that symmetry doesn't fix is usually taken from those bands, and is only rough.", "The change that spin–orbit coupling makes to the gap is from HSE06 made self-consistent with it.", "Coordinates of k are in the reciprocal axes of the conventional cell.", "The remaining notes are on the crystal's structure and ground state.", "A real form can lie above another if it is made at high pressure or temperature. DFT can also misrank two forms, as r²SCAN puts rutile above anatase, and hcp Co above bcc."], "caution": "The crystal's structure or ground state is in some doubt; see the notes after the results.", "structure": {"cell": {"a": 6.575, "b": 7.657, "c": 11.508, "beta": 123.83}, "sites": [["Sn", "4e", 0.2397, 0.1491, 0.2832], ["P", "4e", 0.1243, 0.605, 0.0711], ["S", "4e", 0.097, 0.2024, 0.94], ["S", "4e", 0.2986, 0.6871, 0.9792], ["S", "4e", 0.3538, 0.0008, 0.7625]], "relaxed_in": "r²SCAN", "starting_structure": "a calculated one from the Materials Project"}, "values": {"band_gap_eV": 2.43, "gap_type": "indirect", "valence_top_at": "near k = (0, 0.31, 0)", "conduction_bottom_at": "zone-boundary point k = (0.5, 0, 0)", "least_direct_gap_eV": 2.59, "least_direct_gap_at": "near k = (0.5, 0.11, 0)", "band_gap_with_spin_orbit_eV": 2.4, "least_direct_gap_with_spin_orbit_eV": 2.56}, "ground_state": {"method": "r²SCAN", "program": "dft", "energy_above_hull_meV_per_atom": 7, "band_gap_eV": 2.02, "band_gap_with_spin_orbit_eV": 1.99, "magnetic_order": "none"}, "notes_on_the_results": {"notes": ["The remaining notes are on the crystal's structure and ground state.", "The crystal lies 7 meV per atom above another structure of this formula, a measured one (COD 7222638) in space group Pc."]}, "run_times": {"this_property": ["HSE06 single point with band energies (20 atoms, 24 k-points, bands at 4 k-points): 26 s on 32 vCPUs (AMD EPYC).", "HSE06 single point with band energies (20 atoms, 8 k-points, bands at 3 k-points): 19 s on 16 vCPUs (AMD EPYC).", "HSE06+SOC single point with band energies (20 atoms, 8 k-points, bands at 3 k-points): 90 s on 32 vCPUs (AMD EPYC).", "Together these used 67 vCPU-minutes."]}}